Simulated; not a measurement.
{"formula": "Sc6CrO12", "space_group": "R-3", "property": "band gap", "method": {"name": "HSE06, without phonons or spin–orbit coupling, but for the values that name the coupling", "program": "dft", "known_error": "In our tests on eight compounds of Cr, Fe, Co or Ni without moments, HSE06's gap was always wider than the measured one, by 0.5 to 2.3 eV, about as much as it lay above plain r²SCAN's."}, "notes": ["Coordinates of k are in the reciprocal axes of the conventional cell."], "structure": {"cell": {"a": 9.105, "c": 8.683}, "sites": [["Sc", "18f", 0.0392, 0.2549, 0.6417], ["Cr", "3a", 0, 0, 0], ["O", "18f", 0.0321, 0.1821, 0.8837], ["O", "18f", 0.0272, 0.2198, 0.3967]], "relaxed_in": "r²SCAN", "starting_structure": "a guess, made by putting other elements into a known structure and scaling its cell"}, "values": {"band_gap_eV": 1.93, "gap_type": "indirect", "valence_top_at": "Γ", "conduction_bottom_at": "zone-boundary point k = (0.5, 0, 0.5)", "least_direct_gap_eV": 1.98, "least_direct_gap_at": "Γ", "band_gap_with_spin_orbit_eV": 1.92}, "ground_state": {"method": "r²SCAN", "program": "dft", "energy_above_hull_meV_per_atom": 89, "band_gap_eV": 1.08, "magnetic_order": "none"}, "notes_on_the_results": {"notes": ["The gap with spin–orbit coupling is HSE06's, less the 0.01 eV that the coupling takes from the gap in r²SCAN on this structure."]}, "run_times": {"this_property": ["HSE06 single point with band energies (19 atoms, 81 k-points, bands at 8 k-points): 35 s on 16 vCPUs (AMD EPYC).", "r²SCAN+SOC single point with band energies (19 atoms, 54 k-points, with a search for the band edges over many further k-points): 12 s on 16 vCPUs (AMD EPYC).", "Together these used 13 vCPU-minutes.", "Of these, the runs added for a study of the band edges with spin–orbit coupling (methods run: r²SCAN+SOC) used 3.2 vCPU-minutes.", "A calculation may also rest on runs that weren't added for it."]}}